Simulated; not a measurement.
{"material": "amorphous SiO₂/largely crystalline HfO₂ with an oxide layer of 75% Ba and 25% Ge", "family": "dipole layers between amorphous silica and largely crystalline hafnia", "design": {"dopant": "Ba", "codopant": "Ge", "share": 25}, "added_cations_1e14_per_cm2": {"Ba": 5.44, "Ge": 1.81}, "method": "Learned potentials made this structure. NEP89 quenched the two films, and PET-MAD relaxed them, and then, with every mass set to 25 u, melted the middle of the stack at 5000 K, held it at 3200 K for 4.5 ps, cooled it to 1400 K in 9 ps and then to 100 K, and relaxed it. r²SCAN at 500 eV (PAW, Γ point, dipole correction) then relaxed it for up to 12 steps, towards 0.12 eV/Å. Atoms tagged 0 stayed where the potentials put them, and those tagged 2 moved as one body. The undoped stacks' and crystalline oxides' values were calculated beforehand in the DFT code, with the same PAW files. A threshold shift is the vacuum step of a blank, which is the same stack with a layer of HfO₂, less this stack's.", "check_against_measurements": "This method missed its check: for six elements, differences between mean shifts were 0.32 V off, where 0.25 was allowed and predicting no change gives 0.44. That supports a large change's direction, and not its size. The other quantities are unchecked. No measured shift was compared for Ba. No measured shift was compared for Ge.", "limits": "There is no silicon channel, gate metal or fixed charge, and the layer was put at the interface by hand. The potentials have no explicit long-range electrostatics. PET-MAD's energies favour large dipoles more than r²SCAN's do, so it probably exaggerates differences between layers. The slab's free faces can set its gap. The melt's height is fixed by an assumed volume for each oxide, which the added thickness mostly repeats.", "note": "This is one small glass. Its step scatters from glass to glass by 0.6 to 1.2 V, depending on the layer, so only the mean of many is a prediction. A state's shares are as the DFT code divides it among the atoms, and another division would give other shares.", "zero_of_the_shifts": "The blank only adds HfO₂ to HfO₂, which should shift nothing, yet its vacuum step lies 0.26 ± 0.05 V from that of the stack with no layer, for an unknown cause. So the zero of these shifts is unsure by about that much, and those from the blank were mostly more negative than the measured ones.", "threshold_shift_of_all_cells_V": {"mean": -1.152, "standard_error": 0.093, "cells": 126, "mean_from_the_stack_with_no_layer": -0.889}, "r2SCAN": {"vacuum_step_hafnia_less_silica_eV": -0.103, "slab_gap_eV": 3.887, "highest_filled_state_shares": {"O": 0.94, "Si": 0.0, "Hf": 0.04, "Ge": 0.0, "Ba": 0.02}, "lowest_empty_state_shares": {"O": 0.63, "Si": 0.11, "Hf": 0.11, "Ge": 0.06, "Ba": 0.09}, "threshold_shift_V": -1.312, "largest_force_left_eV_per_angstrom": 0.117, "dopants": {"Ba": {"effective_coordination_number": 5.8, "oxygen_bond_angstrom": 2.725, "share_of_its_oxygens_on_Si": 0.59, "share_of_its_oxygens_on_Hf": 0.48}, "Ge": {"effective_coordination_number": 3.95, "oxygen_bond_angstrom": 1.758, "share_of_its_oxygens_on_Si": 0.5, "share_of_its_oxygens_on_Hf": 0.25}}, "Si_O_Si_bridges": 41, "oxygens_on_one_Si": 14, "O_O_bonds": 0}, "structure_from_the_learned_potentials": {"cell_angstrom": [10.5, 10.5, 30.0], "elements": "O O O O O Si Si O Si Si Si O Si Si O O O Si O Si Si O O Si Si Si O O O O O Si O O O O O O O O Si O O O Si O O O O O O O O Si O O O Si Si O Si Si Si O Si O Si O O O O O Hf O O O Hf O Hf O O O O O O O Hf O O O Hf Hf O O O O Hf O O O O O O Hf Hf O Hf O Hf O O Hf O O Hf Hf O O Hf O Hf O Hf O Hf O Hf O O Hf O Hf O O Hf O O O O O O O Hf Hf Ge Ba Ba O Ba Ba O O Ba Ge O O O Ba O O O O", "tags": "101011000000111100101101001100010011001110100001010111001011010010110110211222221212112212212221212111111112222111222112211211122212121221211211111111111111111111", "positions_angstrom": [[7.119, 8.043, 12.171], [6.463, 9.793, 5.489], [4.505, 7.871, 11.291], [7.145, 3.904, 5.87], [3.554, 4.548, 12.99], [9.421, 0.771, 9.264], [5.062, 9.721, 6.327], [4.737, 3.018, 6.413], [2.286, 0.317, 6.407], [1.471, 7.931, 7.676], [6.609, 5.971, 8.762], [3.157, 4.156, 8.143], [8.739, 7.731, 12.354], [6.087, 7.74, 10.926], [1.195, 8.028, 9.26], [2.441, 6.826, 12.524], [5.326, 6.929, 8.388], [5.747, 4.28, 6.605], [9.259, 8.855, 13.365], [3.699, 2.698, 7.603], [0.493, 8.749, 10.498], [4.635, 2.636, 11.59], [3.79, 0.089, 5.771], [4.077, 2.986, 13.152], [8.681, 3.822, 6.438], [6.807, 9.943, 8.757], [10.301, 10.195, 10.128], [9.577, 8.666, 15.918], [4.597, 8.189, 6.218], [6.177, 4.528, 8.156], [0.676, 4.201, 8.782], [3.877, 1.809, 10.356], [8.748, 3.639, 8.058], [8.982, 10.395, 5.55], [2.822, 2.069, 13.609], [6.624, 6.296, 10.357], [1.889, 9.407, 7.119], [8.011, 6.479, 8.042], [9.816, 2.171, 9.981], [7.79, 0.613, 9.373], [2.185, 4.091, 9.432], [4.516, 2.015, 8.822], [5.305, 2.686, 14.137], [9.978, 0.842, 7.766], [9.97, 1.032, 6.15], [5.452, 10.163, 7.866], [8.366, 7.775, 5.727], [2.389, 2.634, 10.19], [2.732, 6.909, 7.424], [9.742, 7.876, 11.058], [0.962, 0.732, 5.543], [0.006, 0.316, 14.595], [1.751, 9.028, 11.515], [9.27, 9.805, 14.742], [9.45, 2.54, 5.791], [2.49, 1.681, 7.28], [2.719, 5.241, 10.445], [7.912, 9.303, 6.068], [3.099, 8.233, 12.09], [6.433, 9.016, 9.995], [9.066, 6.73, 6.782], [2.463, 5.29, 12.061], [4.341, 6.862, 7.078], [4.889, 5.607, 6.173], [8.155, 4.506, 17.744], [9.337, 5.275, 6.1], [9.724, 3.702, 9.377], [3.806, 0.334, 10.892], [0.046, 7.358, 7.112], [1.007, 4.602, 12.163], [9.235, 4.518, 10.694], [7.828, 9.237, 7.702], [9.55, 9.433, 22.971], [0.58, 2.76, 16.813], [4.099, 2.375, 20.914], [0.162, 0.684, 22.691], [6.881, 7.683, 24.062], [5.73, 2.433, 24.501], [4.29, 2.432, 22.981], [2.922, 9.425, 24.443], [8.809, 8.081, 18.923], [0.478, 5.934, 24.507], [4.221, 4.161, 19.039], [5.73, 5.937, 24.501], [8.424, 3.834, 16.275], [6.774, 9.485, 20.593], [6.882, 4.184, 24.067], [2.92, 5.928, 24.455], [4.02, 9.566, 20.86], [0.163, 4.182, 22.694], [9.547, 2.434, 22.974], [2.771, 4.236, 20.411], [2.884, 0.682, 22.496], [5.41, 4.182, 22.685], [2.921, 2.424, 24.46], [0.578, 5.519, 17.056], [9.548, 5.934, 22.97], [3.762, 0.719, 18.841], [0.478, 2.431, 24.511], [9.22, 0.62, 18.562], [6.646, 2.161, 20.512], [1.64, 5.835, 19.781], [2.31, 8.187, 15.684], [5.339, 0.533, 20.041], [10.272, 4.15, 15.604], [1.592, 2.628, 19.976], [0.554, 7.313, 16.001], [5.411, 7.68, 22.676], [4.293, 5.93, 22.98], [2.888, 7.67, 22.495], [8.169, 2.437, 24.439], [7.691, 7.598, 20.522], [1.566, 9.183, 20.292], [4.012, 5.872, 20.955], [1.63, 7.679, 24.08], [1.628, 4.178, 24.087], [8.138, 4.183, 22.482], [0.682, 7.824, 18.07], [2.997, 7.618, 20.249], [8.137, 0.688, 22.482], [6.878, 0.684, 24.064], [9.402, 6.293, 20.766], [2.444, 0.606, 20.263], [8.169, 9.434, 24.432], [10.466, 2.275, 18.815], [1.153, 0.529, 18.616], [8.142, 0.704, 20.301], [2.885, 4.171, 22.503], [0.479, 9.431, 24.508], [4.295, 9.43, 22.973], [4.607, 10.149, 15.595], [1.63, 0.68, 24.082], [9.436, 9.608, 20.86], [0.166, 7.684, 22.686], [5.915, 4.085, 20.13], [5.73, 9.433, 24.494], [8.17, 5.937, 24.434], [9.533, 2.122, 20.695], [8.14, 7.681, 22.479], [6.57, 0.443, 18.529], [3.985, 7.608, 18.65], [5.408, 0.684, 22.679], [10.427, 9.419, 19.096], [10.139, 6.207, 18.902], [3.967, 8.599, 15.133], [5.622, 0.254, 12.898], [6.502, 1.835, 16.287], [9.434, 4.108, 18.728], [2.183, 0.795, 16.075], [3.658, 5.771, 17.082], [9.681, 3.54, 13.653], [7.782, 10.383, 15.0], [0.835, 1.37, 12.344], [9.774, 4.773, 12.412], [0.258, 5.894, 14.653], [8.826, 6.181, 12.793], [3.614, 9.033, 13.397], [6.9, 8.614, 17.011], [6.652, 5.936, 20.241], [6.765, 3.902, 18.274], [8.372, 6.081, 17.635], [5.024, 7.319, 15.546]]}, "structure_after_r2SCAN": {"cell_angstrom": [10.5, 10.5, 30.0], "elements": "O O O O O Si Si O Si Si Si O Si Si O O O Si O Si Si O O Si Si Si O O O O O Si O O O O O O O O Si O O O Si O O O O O O O O Si O O O Si Si O Si Si Si O Si O Si O O O O O Hf O O O Hf O Hf O O O O O O O Hf O O O Hf Hf O O O O Hf O O O O O O Hf Hf O Hf O Hf O O Hf O O Hf Hf O O Hf O Hf O Hf O Hf O Hf O O Hf O Hf O O Hf O O O O O O O Hf Hf Ge Ba Ba O Ba Ba O O Ba Ge O O O Ba O O O O", "tags": "101011000000111100101101001100010011001110100001010111001011010010110110211222221212112212212221212111111112222111222112211211122212121221211211111111111111111111", "positions_angstrom": [[7.043, 8.068, 12.159], [6.463, 9.793, 5.489], [4.45, 7.905, 11.191], [7.145, 3.904, 5.87], [3.505, 4.611, 12.926], [9.39, 0.806, 9.254], [5.062, 9.721, 6.327], [4.737, 3.018, 6.413], [2.286, 0.317, 6.407], [1.471, 7.931, 7.676], [6.609, 5.971, 8.762], [3.157, 4.156, 8.143], [8.678, 7.792, 12.248], [6.038, 7.749, 10.904], [1.19, 8.052, 9.249], [2.43, 6.906, 12.446], [5.326, 6.929, 8.388], [5.747, 4.28, 6.605], [9.236, 9.028, 13.111], [3.699, 2.698, 7.603], [0.428, 8.765, 10.458], [4.585, 2.659, 11.539], [3.79, 0.089, 5.771], [4.02, 3.049, 13.085], [8.681, 3.822, 6.438], [6.807, 9.943, 8.757], [10.233, 10.207, 10.103], [9.342, 8.686, 15.643], [4.597, 8.189, 6.218], [6.177, 4.528, 8.156], [0.676, 4.201, 8.782], [3.836, 1.814, 10.331], [8.748, 3.639, 8.058], [8.982, 10.395, 5.55], [2.759, 2.152, 13.54], [6.601, 6.306, 10.35], [1.889, 9.407, 7.119], [8.011, 6.479, 8.042], [9.783, 2.201, 9.98], [7.758, 0.65, 9.34], [2.181, 4.107, 9.425], [4.516, 2.015, 8.822], [5.252, 2.773, 14.06], [9.978, 0.842, 7.766], [9.97, 1.032, 6.15], [5.452, 10.163, 7.866], [8.366, 7.775, 5.727], [2.361, 2.643, 10.162], [2.732, 6.909, 7.424], [9.674, 7.849, 10.934], [0.962, 0.732, 5.543], [-0.058, 0.375, 14.531], [1.666, 9.085, 11.474], [9.17, 9.905, 14.541], [9.45, 2.54, 5.791], [2.49, 1.681, 7.28], [2.745, 5.28, 10.387], [7.912, 9.303, 6.068], [3.055, 8.323, 11.99], [6.444, 9.015, 9.981], [9.066, 6.73, 6.782], [2.438, 5.372, 11.993], [4.341, 6.862, 7.078], [4.889, 5.607, 6.173], [7.934, 4.72, 17.498], [9.337, 5.275, 6.1], [9.716, 3.732, 9.374], [3.762, 0.327, 10.828], [0.046, 7.358, 7.112], [0.97, 4.696, 12.018], [9.191, 4.587, 10.64], [7.828, 9.237, 7.702], [9.257, 9.683, 22.7], [0.491, 2.96, 16.643], [3.837, 2.648, 20.642], [-0.13, 0.933, 22.42], [6.589, 7.932, 23.791], [5.437, 2.683, 24.23], [3.998, 2.681, 22.711], [2.629, 9.674, 24.173], [8.562, 8.293, 18.669], [0.185, 6.183, 24.236], [3.964, 4.386, 18.77], [5.438, 6.186, 24.23], [8.288, 4.003, 16.069], [6.483, 9.699, 20.338], [6.589, 4.434, 23.796], [2.628, 6.178, 24.184], [3.731, 9.805, 20.576], [-0.129, 4.431, 22.424], [9.254, 2.683, 22.703], [2.507, 4.464, 20.154], [2.592, 0.931, 22.225], [5.118, 4.431, 22.414], [2.629, 2.673, 24.189], [0.366, 5.724, 16.854], [9.256, 6.183, 22.699], [3.472, 0.962, 18.578], [0.186, 2.68, 24.24], [8.949, 0.875, 18.284], [6.371, 2.381, 20.22], [1.359, 6.064, 19.533], [2.182, 8.36, 15.49], [5.068, 0.743, 19.749], [10.163, 4.305, 15.455], [1.322, 2.852, 19.772], [0.427, 7.468, 15.775], [5.119, 7.929, 22.405], [4.0, 6.179, 22.71], [2.595, 7.919, 22.224], [7.876, 2.687, 24.168], [7.403, 7.836, 20.265], [1.282, 9.397, 20.036], [3.733, 6.11, 20.672], [1.337, 7.928, 23.81], [1.336, 4.428, 23.816], [7.845, 4.433, 22.211], [0.433, 8.058, 17.808], [2.71, 7.832, 19.962], [7.845, 0.937, 22.211], [6.586, 0.934, 23.794], [9.128, 6.535, 20.511], [2.17, 0.828, 20.036], [7.876, 9.684, 24.161], [10.215, 2.506, 18.614], [0.879, 0.762, 18.416], [7.863, 0.928, 20.037], [2.593, 4.421, 22.232], [0.186, 9.681, 24.237], [4.002, 9.679, 22.702], [4.549, 10.238, 15.474], [1.338, 0.929, 23.812], [9.153, 9.846, 20.585], [-0.127, 7.934, 22.416], [5.65, 4.306, 19.878], [5.438, 9.683, 24.224], [7.877, 6.187, 24.163], [9.243, 2.362, 20.433], [7.847, 7.931, 22.208], [6.32, 0.617, 18.277], [3.65, 7.823, 18.338], [5.116, 0.933, 22.409], [10.159, 9.648, 18.845], [9.88, 6.45, 18.676], [3.85, 8.724, 14.989], [5.632, 0.326, 12.852], [6.52, 1.97, 16.13], [9.208, 4.353, 18.497], [2.177, 0.956, 16.079], [3.468, 5.899, 16.81], [9.626, 3.611, 13.526], [7.692, 10.525, 14.716], [0.769, 1.406, 12.331], [9.756, 4.885, 12.346], [0.255, 5.999, 14.429], [8.751, 6.259, 12.736], [3.578, 9.163, 13.256], [6.746, 8.701, 16.734], [6.385, 6.167, 19.962], [6.543, 4.114, 18.023], [8.118, 6.292, 17.353], [4.889, 7.404, 15.306]]}, "run_times": ["melt and quench of 2 cells with the learned potential PET-MAD, 64 runs (162 atoms): 2,371 to 5,927 s each on 4 vCPUs (AMD EPYC, Intel Xeon).", "r²SCAN relaxation, 126 runs (162 atoms): 121 to 983 s each on 16 vCPUs (AMD EPYC, Intel Xeon).", "HSE06 single point, 4 runs (162 atoms): 377 to 1,024 s each on 16 vCPUs (AMD EPYC, Intel Xeon).", "r²SCAN relaxation (162 atoms): 635 s on 16 vCPUs (AMD EPYC)."]}